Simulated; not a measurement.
{"material": "amorphous SiO₂/largely crystalline HfO₂ with an oxide layer of 75% Dy and 25% Rb", "family": "dipole layers between amorphous silica and largely crystalline hafnia", "design": {"dopant": "Rb", "codopant": "Dy", "share": 75}, "added_cations_1e14_per_cm2": {"Dy": 5.44, "Rb": 1.81}, "method": "Learned potentials made this structure. NEP89 quenched the two films, and PET-MAD relaxed them, and then, with every mass set to 25 u, melted the middle of the stack at 5000 K, held it at 3200 K for 4.5 ps, cooled it to 1400 K in 9 ps and then to 100 K, and relaxed it. r²SCAN in our DFT code at 500 eV (PAW, Γ point, dipole correction) then relaxed it for up to 12 steps, towards 0.12 eV/Å. Atoms tagged 0 stayed where the potentials put them, and those tagged 2 moved as one body. The undoped stacks' and crystalline oxides' values were calculated beforehand in our DFT code, with the same PAW files. A threshold shift is the vacuum step of a blank, which is the same stack with a layer of HfO₂, less this stack's. The learned potential is poor for open 4f shells, so it melted Y in place of Dy, and only the DFT relaxation tells the two apart. There Dy is trivalent, with its 4f electrons held in the core, so their levels are left out of the gap.", "check_against_measurements": "This method missed its check: for six elements, differences between mean shifts were 0.32 V off, where 0.25 was allowed and predicting no change gives 0.44. That supports a large change's direction, and not its size. The other quantities are unchecked. Measured with Dy alone, in other stacks: about −0.25 V from a 1 nm cap, of which an unknown share reached the interface (Van Elshocht et al., Journal of Vacuum Science and Technology B 27, 209, 2009). No measured shift was compared for Rb.", "limits": "There is no silicon channel, gate metal or fixed charge, and the layer was put at the interface by hand. The potentials have no explicit long-range electrostatics. PET-MAD's energies favour large dipoles more than r²SCAN's do, so it probably exaggerates differences between layers. The slab's free faces can set its gap. The melt's height is fixed by an assumed volume for each oxide, which the added thickness mostly repeats.", "note": "This is one small glass. Its step scatters from glass to glass by 0.6 to 1.2 V, depending on the layer, so only the mean of many is a prediction. A state's shares are as our DFT code divides it among the atoms, and another division would give other shares.", "caution": "Some of these results are doubtful; see the notes after them.", "zero_of_the_shifts": "The blank only adds HfO₂ to HfO₂, which should shift nothing, yet its vacuum step lies 0.26 ± 0.05 V from that of the stack with no layer, for an unknown cause. So the zero of these shifts is unsure by about that much, and those from the blank were mostly more negative than the measured ones.", "threshold_shift_of_all_cells_V": {"mean": -0.789, "standard_error": 0.092, "cells": 127, "mean_from_the_stack_with_no_layer": -0.521}, "r2SCAN": {"vacuum_step_hafnia_less_silica_eV": -1.254, "slab_gap_eV": 4.341, "highest_filled_state_shares": {"O": 0.94, "Si": 0.0, "Hf": 0.03, "Rb": 0.01, "Dy": 0.02}, "lowest_empty_state_shares": {"O": 0.39, "Si": 0.0, "Hf": 0.6, "Rb": 0.0, "Dy": 0.0}, "threshold_shift_V": -0.208, "largest_force_left_eV_per_angstrom": 0.065, "dopants": {"Dy": {"effective_coordination_number": 4.92, "oxygen_bond_angstrom": 2.24, "share_of_its_oxygens_on_Si": 0.38, "share_of_its_oxygens_on_Hf": 0.67}, "Rb": {"effective_coordination_number": 6.71, "oxygen_bond_angstrom": 3.112, "share_of_its_oxygens_on_Si": 0.56, "share_of_its_oxygens_on_Hf": 0.5}}, "Si_O_Si_bridges": 42, "oxygens_on_one_Si": 12, "O_O_bonds": 0}, "structure_from_the_learned_potentials": {"cell_angstrom": [10.5, 10.5, 29.0], "elements": "O Si O O O O O O O O O O O Si Si Si O O Si Si O O O O Si Si O Si Si O Si O Si O O O O Si O Si Si O O O Si O O O O O Si O O O O O O O Si O Si O Si O O Si Si Si Si O O O Hf O O Hf Hf O O O O O O O O O O O O Hf O O O Hf O Hf O O O O O O Hf O Hf O O Hf Hf Hf O O Hf O O O Hf Hf O O O O Hf O Hf Hf O Hf O Hf O Hf O O Hf Hf O O O Hf O O O Hf O O O O O O Rb Dy Dy Rb O O Dy O Dy O Dy Dy", "tags": "011001110001000011001101111100011001001110000010100101100001111000110011111211222221112122211112112122211122112122221122112121221122211222111212111111111111111111", "positions_angstrom": [[9.02, 7.674, 5.936], [8.073, 8.259, 12.121], [5.755, 6.069, 10.261], [6.569, 7.898, 8.546], [5.704, 0.952, 7.588], [4.556, 10.09, 11.273], [3.254, 7.164, 10.554], [2.716, 1.907, 9.329], [7.184, 9.766, 5.998], [5.627, 4.313, 5.37], [6.888, 3.154, 7.255], [6.791, 9.66, 15.675], [9.786, 10.264, 5.896], [10.114, 6.482, 6.274], [3.222, 9.884, 6.216], [6.782, 3.162, 5.626], [2.094, 1.128, 14.208], [10.031, 4.456, 12.461], [4.653, 4.762, 6.636], [9.652, 3.538, 5.911], [7.621, 6.66, 12.16], [0.987, 5.933, 10.54], [3.261, 10.345, 7.768], [5.805, 2.819, 9.622], [6.26, 5.86, 11.775], [2.381, 6.21, 9.659], [1.842, 10.05, 10.151], [10.329, 4.575, 14.064], [9.175, 4.836, 8.533], [6.327, 1.685, 5.136], [5.993, 0.391, 6.064], [6.885, 10.243, 9.838], [5.332, 9.03, 15.954], [0.166, 2.249, 5.769], [3.303, 5.57, 6.211], [1.421, 3.352, 11.154], [5.41, 5.811, 7.602], [2.508, 6.942, 6.628], [5.233, 7.526, 15.171], [5.632, 2.894, 11.222], [7.672, 8.939, 9.229], [2.224, 7.022, 8.221], [3.272, 8.268, 6.136], [9.987, 6.098, 7.866], [8.67, 9.215, 6.427], [1.891, 0.118, 5.595], [8.52, 8.389, 10.52], [4.352, 3.371, 7.472], [6.266, 1.507, 11.797], [10.084, 5.055, 5.464], [0.534, 0.724, 6.298], [9.693, 4.205, 9.924], [1.067, 7.062, 5.917], [3.995, 5.275, 14.485], [6.297, 4.205, 11.94], [8.748, 9.251, 8.048], [8.274, 3.358, 5.055], [9.363, 3.619, 7.494], [5.638, 2.512, 8.061], [3.979, 3.022, 11.467], [6.1, 10.411, 11.284], [6.851, 9.361, 12.277], [0.291, 4.556, 11.045], [4.597, 10.316, 5.496], [0.81, 0.624, 7.928], [6.348, 6.304, 8.802], [2.796, 3.208, 10.265], [4.328, 6.796, 13.998], [2.168, 0.381, 8.818], [7.698, 5.417, 8.797], [1.432, 4.446, 14.31], [2.958, 4.65, 9.503], [3.786, 7.491, 18.531], [7.091, 8.799, 20.07], [3.498, 5.968, 19.763], [1.987, 0.757, 23.513], [1.967, 10.17, 19.66], [5.754, 6.318, 18.569], [3.736, 7.156, 23.944], [3.736, 9.963, 23.885], [7.235, 9.965, 23.893], [7.238, 1.906, 23.943], [3.737, 4.713, 23.89], [8.13, 7.27, 16.469], [7.242, 3.979, 20.245], [7.052, 4.764, 16.085], [8.977, 4.76, 21.937], [9.035, 8.999, 18.209], [8.986, 7.481, 22.129], [8.986, 0.759, 23.515], [5.485, 10.008, 21.931], [0.129, 0.75, 19.385], [2.035, 3.391, 18.187], [7.275, 7.726, 18.227], [5.151, 3.657, 18.218], [1.987, 6.008, 23.517], [0.224, 3.453, 20.315], [0.22, 6.352, 17.099], [8.976, 10.008, 21.931], [7.33, 0.85, 19.801], [7.235, 4.716, 23.898], [5.486, 4.76, 21.936], [5.488, 0.758, 23.517], [0.477, 5.941, 19.835], [5.36, 4.744, 19.832], [9.285, 3.881, 17.902], [3.737, 1.904, 23.943], [0.238, 3.344, 22.417], [1.873, 10.382, 15.718], [1.98, 4.541, 19.822], [1.984, 4.755, 21.935], [3.577, 0.89, 19.834], [3.739, 8.593, 22.414], [1.988, 2.229, 22.125], [5.487, 7.481, 22.131], [1.984, 10.004, 21.93], [8.896, 5.293, 16.344], [9.125, 4.637, 19.775], [0.235, 9.963, 23.883], [0.238, 7.156, 23.943], [3.868, 8.878, 20.141], [0.196, 8.854, 20.337], [0.237, 8.593, 22.413], [3.954, 2.861, 16.042], [7.237, 3.349, 22.42], [8.925, 10.226, 19.86], [7.238, 7.157, 23.945], [3.738, 3.344, 22.417], [10.349, 0.537, 16.144], [5.496, 10.417, 19.712], [0.239, 1.904, 23.942], [8.986, 6.01, 23.52], [5.489, 2.231, 22.131], [2.976, 7.623, 13.674], [0.053, 7.499, 18.689], [5.488, 6.009, 23.521], [8.987, 2.232, 22.129], [0.236, 4.714, 23.888], [0.871, 8.69, 15.373], [3.793, 2.124, 18.002], [3.743, 3.52, 20.354], [1.987, 7.478, 22.127], [5.388, 8.63, 17.636], [7.236, 8.598, 22.417], [5.301, 0.827, 17.985], [3.89, 9.737, 15.744], [5.157, 6.619, 12.64], [9.953, 6.06, 14.623], [2.184, 0.725, 17.606], [9.506, 3.65, 15.095], [10.157, 0.836, 11.841], [0.263, 2.116, 17.65], [1.625, 6.636, 15.396], [7.201, 1.941, 16.322], [1.913, 8.491, 18.414], [9.12, 8.71, 13.237], [2.939, 8.856, 11.652], [3.257, 6.458, 16.937], [3.065, 3.062, 14.119], [8.608, 6.45, 19.041], [9.095, 9.047, 15.447], [4.994, 4.99, 16.462]]}, "structure_after_r2SCAN": {"cell_angstrom": [10.5, 10.5, 29.0], "elements": "O Si O O O O O O O O O O O Si Si Si O O Si Si O O O O Si Si O Si Si O Si O Si O O O O Si O Si Si O O O Si O O O O O Si O O O O O O O Si O Si O Si O O Si Si Si Si O O O Hf O O Hf Hf O O O O O O O O O O O O Hf O O O Hf O Hf O O O O O O Hf O Hf O O Hf Hf Hf O O Hf O O O Hf Hf O O O O Hf O Hf Hf O Hf O Hf O Hf O O Hf Hf O O O Hf O O O Hf O O O O O O Rb Dy Dy Rb O O Dy O Dy O Dy Dy", "tags": "011001110001000011001101111100011001001110000010100101100001111000110011111211222221112122211112112122211122112122221122112121221122211222111212111111111111111111", "positions_angstrom": [[9.02, 7.674, 5.936], [7.978, 8.231, 12.052], [5.715, 6.031, 10.232], [6.569, 7.898, 8.546], [5.704, 0.952, 7.588], [4.498, 10.204, 11.124], [3.241, 7.192, 10.536], [2.724, 1.902, 9.306], [7.184, 9.766, 5.998], [5.627, 4.313, 5.37], [6.888, 3.154, 7.255], [6.531, 9.607, 15.556], [9.786, 10.264, 5.896], [10.114, 6.482, 6.274], [3.222, 9.884, 6.216], [6.782, 3.162, 5.626], [1.848, 1.058, 13.902], [9.904, 4.251, 12.338], [4.653, 4.762, 6.636], [9.652, 3.538, 5.911], [7.58, 6.628, 12.115], [0.99, 5.892, 10.569], [3.261, 10.345, 7.768], [5.812, 2.816, 9.621], [6.207, 5.847, 11.752], [2.371, 6.214, 9.667], [1.782, 10.056, 10.129], [10.15, 4.411, 13.937], [9.175, 4.836, 8.533], [6.327, 1.685, 5.136], [5.993, 0.391, 6.064], [6.899, 10.272, 9.799], [5.042, 9.036, 15.766], [0.166, 2.249, 5.769], [3.303, 5.57, 6.211], [1.456, 3.331, 11.159], [5.41, 5.811, 7.602], [2.508, 6.942, 6.628], [4.954, 7.49, 15.076], [5.632, 2.877, 11.221], [7.66, 8.947, 9.208], [2.224, 7.022, 8.221], [3.272, 8.268, 6.136], [9.987, 6.098, 7.866], [8.67, 9.215, 6.427], [1.891, 0.118, 5.595], [8.488, 8.37, 10.485], [4.352, 3.371, 7.472], [6.273, 1.49, 11.788], [10.084, 5.055, 5.464], [0.534, 0.724, 6.298], [9.734, 4.157, 9.865], [1.067, 7.062, 5.917], [3.775, 5.234, 14.201], [6.258, 4.198, 11.945], [8.748, 9.251, 8.048], [8.274, 3.358, 5.055], [9.363, 3.619, 7.494], [5.638, 2.512, 8.061], [3.975, 2.988, 11.44], [6.056, 10.419, 11.209], [6.698, 9.272, 12.169], [0.29, 4.495, 11.016], [4.597, 10.316, 5.496], [0.81, 0.624, 7.928], [6.348, 6.304, 8.802], [2.809, 3.204, 10.235], [4.134, 6.773, 13.83], [2.168, 0.381, 8.818], [7.698, 5.417, 8.797], [1.249, 4.368, 14.183], [2.96, 4.654, 9.496], [3.454, 7.43, 18.234], [6.826, 8.708, 19.735], [3.186, 5.908, 19.454], [1.654, 0.688, 23.15], [1.621, 10.136, 19.316], [5.432, 6.272, 18.204], [3.403, 7.087, 23.582], [3.403, 9.894, 23.523], [6.902, 9.896, 23.53], [6.905, 1.837, 23.581], [3.404, 4.645, 23.528], [7.855, 7.216, 16.149], [6.914, 3.931, 19.904], [6.772, 4.717, 15.706], [8.644, 4.691, 21.574], [8.74, 8.958, 17.835], [8.653, 7.412, 21.766], [8.653, 0.69, 23.153], [5.152, 9.939, 21.569], [-0.212, 0.714, 19.02], [1.696, 3.396, 17.819], [6.967, 7.688, 17.873], [4.913, 3.596, 17.894], [1.654, 5.939, 23.155], [-0.098, 3.404, 19.949], [-0.054, 6.291, 16.805], [8.643, 9.94, 21.568], [6.986, 0.753, 19.408], [6.902, 4.647, 23.536], [5.153, 4.691, 21.573], [5.155, 0.69, 23.154], [0.135, 5.909, 19.524], [5.045, 4.698, 19.485], [8.927, 3.826, 17.613], [3.404, 1.835, 23.58], [-0.095, 3.276, 22.054], [1.602, 10.354, 15.45], [1.636, 4.513, 19.471], [1.651, 4.687, 21.572], [3.262, 0.806, 19.529], [3.406, 8.525, 22.052], [1.655, 2.16, 21.763], [5.154, 7.412, 21.769], [1.651, 9.936, 21.567], [8.593, 5.254, 16.071], [8.793, 4.603, 19.452], [-0.098, 9.894, 23.52], [-0.095, 7.087, 23.58], [3.515, 8.799, 19.829], [-0.139, 8.813, 19.98], [-0.096, 8.524, 22.05], [3.678, 2.831, 15.773], [6.904, 3.28, 22.057], [8.6, 10.178, 19.508], [6.905, 7.088, 23.583], [3.405, 3.276, 22.054], [10.083, 0.502, 15.836], [5.152, 10.303, 19.315], [-0.094, 1.836, 23.579], [8.652, 5.941, 23.158], [5.156, 2.162, 21.768], [2.797, 7.608, 13.487], [-0.264, 7.455, 18.358], [5.155, 5.94, 23.158], [8.654, 2.164, 21.766], [-0.097, 4.645, 23.526], [0.63, 8.65, 15.166], [3.473, 2.128, 17.784], [3.408, 3.434, 19.942], [1.654, 7.41, 21.765], [5.045, 8.681, 17.471], [6.903, 8.529, 22.054], [4.945, 0.816, 17.651], [3.634, 9.751, 15.458], [5.115, 6.672, 12.572], [9.692, 5.91, 14.368], [1.877, 0.717, 17.318], [9.364, 3.492, 14.992], [10.095, 0.783, 11.769], [-0.063, 2.138, 17.297], [1.35, 6.59, 15.111], [6.856, 1.918, 16.047], [1.593, 8.451, 18.082], [9.007, 8.745, 13.143], [2.912, 8.926, 11.591], [2.936, 6.398, 16.648], [2.859, 2.998, 13.84], [8.276, 6.388, 18.66], [8.876, 9.092, 15.31], [4.72, 4.939, 16.178]]}, "notes_on_the_results": {"known_limit": "Where our DFT code holds a lanthanide's 4f shell in the core, it uses pslibrary's PAW files with an added f projector. That projector was set by agreement with VASP, so a repeat in VASP isn't wholly independent. "}, "run_times": ["melt and quench of 2 cells with the learned potential PET-MAD, 64 runs (162 atoms): 2,013 to 7,165 s each on 4 vCPUs (AMD EPYC, Intel Xeon).", "r²SCAN relaxation in our DFT code, 127 runs (162 atoms): 134 to 1,082 s each on 16 vCPUs (AMD EPYC, Intel Xeon).", "HSE06 single point in our DFT code, 4 runs (162 atoms): 441 to 840 s each on 16 vCPUs (AMD EPYC, Intel Xeon)."]}